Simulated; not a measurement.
{"formula": "Hf2Ru3In", "space_group": "P4/mmm", "property": "orbital make-up of the electronic states", "method": {"name": "r²SCAN, with Löwdin's projections of the states", "program": "our DFT code", "known_error": "In our tests on 61 crystals, our DFT code and VASP agreed within 0.05 eV on a centre and 1 point on a share nine times in ten, but another choice of orbitals often changes a share by 10 to 60% of itself, and typically moves a centre by 0.1 eV, or by 0.3 for an early metal's d and 0.7 for a metal's p."}, "notes": ["Our DFT code projects the states on free atoms' orbitals, made orthogonal by Löwdin's method, and our own script averages over energy, so counts and shares are approximate.", "A shell's centre is the mean energy of the middle 80% of its filled states, over all its element's atoms, and its marks are the means around their 10% and 90% points. Its count includes its share of the bonds, so a formally empty shell has one too.", "Energies are from the Fermi level, and states are counted down to −12 eV, or −17 for Hf 5d, In 5s and In 5p. A shell may have gaps between its marks, so its centre is a mean and needn't be a level. Weight in a distant band can pull a mark far out, and the centre too.", "Densities of states are of both spins, and are converged to about 5%, except beside narrow peaks and in dips. Those at the Fermi level are averaged over about 0.1 eV, so beside a steep edge they take in its tail.", "The rest of the states lies in shells that aren't named, such as most elements' outer s, or in no orbital, as between the atoms. Most metals' empty p shells aren't projected on, so their neighbours' counts and shares take in part of that weight.", "These states are calculated without spin–orbit coupling, which would split Hf 5d and In 5p."], "structure": {"cell": {"a": 3.231, "c": 9.595}, "sites": [["Hf", "2g", 0, 0, 0.1701], ["Ru", "1c", 0.5, 0.5, 0], ["Ru", "2h", 0.5, 0.5, 0.329], ["In", "1b", 0, 0, 0.5]], "relaxed_in": "r²SCAN", "starting_structure": "a calculated one from the Alexandria database"}, "values": {"filled_shells": {"Hf 5d": {"electrons_per_atom": 2.8, "centre_eV": -2.57, "lower_mark_eV": -4.2, "upper_mark_eV": -0.8}, "Ru 4d": {"electrons_per_atom": 7.4, "centre_eV": -2.09, "lower_mark_eV": -3.9, "upper_mark_eV": -0.7}, "In 5s": {"electrons_per_atom": 1.0, "centre_eV": -6.38, "lower_mark_eV": -8.5, "upper_mark_eV": -2.8}, "In 5p": {"electrons_per_atom": 2.1, "centre_eV": -3.38, "lower_mark_eV": -6.7, "upper_mark_eV": -0.9}}, "states_at_the_fermi_level_per_eV_per_atom": 0.35, "mean_states_per_eV_per_atom_in_ranges_from_the_fermi_level": {"−1.5 to 0 eV": 1.1, "−0.3 to 0 eV": 0.42, "0 to 0.3 eV": 0.3, "0 to 1.5 eV": 0.26}, "shares_at_the_fermi_level_percent": {"Ru 4d": 44, "Hf 5d": 25, "In 5p": 11, "In 5s": 1, "the rest": 18}, "states_at_the_fermi_level_per_eV_per_atom_of_its_element": {"Hf 5d": 0.27, "Ru 4d": 0.31, "In 5s": 0.029, "In 5p": 0.23}}, "ground_state": {"method": "r²SCAN", "program": "our DFT code", "energy_above_hull_meV_per_atom": 16, "magnetic_order": "none"}, "notes_on_the_results": {"notes": ["Within 1.5 eV of the Fermi level the density of states, per eV and atom and averaged over about 0.1 eV, is highest (1.70) at −0.85 eV. Within 1.5 eV of the Fermi level it is lowest (0.070) at +0.75 eV."]}, "run_times": {"this_property": ["Our DFT code, r²SCAN single point with density of states (6 atoms, 484 k-points, 2,800-point k-mesh for the density of states): 36 s on 4 vCPUs (AMD EPYC)."]}}